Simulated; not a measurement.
{"material": "amorphous SiO₂/largely crystalline HfO₂ with an oxide layer of 75% Zr and 25% Sn", "family": "dipole layers between amorphous silica and largely crystalline hafnia", "design": {"dopant": "Zr", "codopant": "Sn", "share": 25}, "added_cations_1e14_per_cm2": {"Sn": 1.81, "Zr": 5.44}, "method": "Learned potentials made this structure. NEP89 quenched the two films, and PET-MAD relaxed them, and then, with every mass set to 25 u, melted the middle of the stack at 5000 K, held it at 3200 K for 4.5 ps, cooled it to 1400 K in 9 ps and then to 100 K, and relaxed it. r²SCAN at 500 eV (PAW, Γ point, dipole correction) then relaxed it for up to 12 steps, towards 0.12 eV/Å. Atoms tagged 0 stayed where the potentials put them, and those tagged 2 moved as one body. The undoped stacks' and crystalline oxides' values were calculated beforehand in the DFT code, with the same PAW files. A threshold shift is the vacuum step of a blank, which is the same stack with a layer of HfO₂, less this stack's.", "check_against_measurements": "This method missed its check: for six elements, differences between mean shifts were 0.32 V off, where 0.25 was allowed and predicting no change gives 0.44. That supports a large change's direction, and not its size. The other quantities are unchecked. No measured shift was compared for Sn. No measured shift was compared for Zr.", "limits": "There is no silicon channel, gate metal or fixed charge, and the layer was put at the interface by hand. The potentials have no explicit long-range electrostatics. PET-MAD's energies favour large dipoles more than r²SCAN's do, so it probably exaggerates differences between layers. The slab's free faces can set its gap. The melt's height is fixed by an assumed volume for each oxide, which the added thickness mostly repeats.", "note": "This is one small glass. Its step scatters from glass to glass by 0.6 to 1.2 V, depending on the layer, so only the mean of many is a prediction. A state's shares are as the DFT code divides it among the atoms, and another division would give other shares.", "zero_of_the_shifts": "The blank only adds HfO₂ to HfO₂, which should shift nothing, yet its vacuum step lies 0.26 ± 0.05 V from that of the stack with no layer, for an unknown cause. So the zero of these shifts is unsure by about that much, and those from the blank were mostly more negative than the measured ones. This layer's mean shift is negative from the blank and positive from the stack with no layer, so the calculation doesn't show which way it moves a threshold.", "threshold_shift_of_all_cells_V": {"mean": -0.15, "standard_error": 0.069, "cells": 124, "mean_from_the_stack_with_no_layer": 0.107}, "r2SCAN": {"vacuum_step_hafnia_less_silica_eV": -1.257, "slab_gap_eV": 2.309, "highest_filled_state_shares": {"O": 0.95, "Si": 0.0, "Hf": 0.04, "Zr": 0.01, "Sn": 0.0}, "lowest_empty_state_shares": {"O": 0.51, "Si": 0.08, "Hf": 0.0, "Zr": 0.0, "Sn": 0.4}, "threshold_shift_V": -0.6, "largest_force_left_eV_per_angstrom": 0.078, "dopants": {"Sn": {"effective_coordination_number": 4.93, "oxygen_bond_angstrom": 2.027, "share_of_its_oxygens_on_Si": 1.0, "share_of_its_oxygens_on_Hf": 0.0}, "Zr": {"effective_coordination_number": 5.1, "oxygen_bond_angstrom": 2.067, "share_of_its_oxygens_on_Si": 0.3, "share_of_its_oxygens_on_Hf": 0.59}}, "Si_O_Si_bridges": 39, "oxygens_on_one_Si": 18, "O_O_bonds": 0}, "structure_from_the_learned_potentials": {"cell_angstrom": [10.5, 10.5, 30.0], "elements": "O O Si O Si O O O O O Si Si O O O O O O O Si O O Si O O O O O Si O O O O Si O Si O Si O O Si O O O Si O O O Si O Si Si Si Si Si O O O O O O O O O Si Si Si Si O Si O Si Hf O O O Hf Hf O O O O O O Hf Hf O O O O O O O O O O O O O O O Hf Hf O O Hf Hf O O Hf Hf O O O Hf O O Hf Hf Hf O Hf O O O O O Hf O O Hf Hf O Hf O O O O Hf Hf O O Hf Hf O Zr O Sn Sn O O O Zr Zr O Zr O O O O O O Zr O O Zr O O", "tags": "000100110111100000111011001101010000010101100100101111111100111110000000112212212121222121111221222222112111122221221122112121122211211112121112111111111111111111111111", "positions_angstrom": [[3.497, 2.172, 6.597], [4.709, 10.22, 8.924], [0.591, 2.062, 8.959], [7.514, 2.612, 9.659], [2.102, 1.363, 6.607], [1.678, 7.81, 5.499], [0.805, 2.118, 10.514], [9.89, 2.766, 15.215], [9.574, 1.588, 8.615], [8.644, 0.567, 10.889], [6.922, 4.041, 10.04], [9.801, 3.485, 13.765], [5.534, 3.629, 10.831], [1.025, 2.388, 5.941], [9.637, 4.157, 6.69], [4.038, 8.484, 6.151], [7.383, 0.137, 8.566], [5.687, 0.768, 6.757], [4.507, 6.078, 10.749], [7.304, 4.977, 12.821], [0.132, 5.821, 10.484], [10.448, 8.305, 9.232], [4.706, 2.286, 10.467], [7.654, 4.836, 11.207], [1.365, 6.654, 7.879], [8.922, 6.267, 8.31], [8.516, 7.332, 10.71], [2.351, 7.739, 10.146], [2.509, 8.99, 6.257], [0.275, 0.008, 12.574], [2.26, 10.498, 5.732], [7.853, 6.502, 13.168], [4.19, 7.248, 8.527], [8.236, 1.189, 9.434], [9.948, 6.637, 5.964], [6.011, 10.142, 7.898], [7.526, 5.428, 6.27], [3.947, 7.415, 10.113], [5.747, 3.474, 6.671], [3.909, 4.288, 16.178], [4.978, 2.168, 7.211], [6.646, 8.981, 15.012], [10.394, 4.86, 13.15], [4.911, 2.234, 8.854], [9.001, 5.64, 6.818], [5.274, 0.909, 11.097], [5.216, 6.1, 6.632], [1.629, 1.094, 8.155], [0.624, 5.839, 12.082], [0.963, 3.523, 8.318], [4.359, 10.164, 10.515], [9.644, 6.886, 9.646], [2.677, 4.462, 17.222], [3.818, 0.711, 15.325], [8.836, 7.524, 12.301], [4.695, 8.635, 10.911], [3.506, 4.438, 18.692], [4.108, 1.456, 16.791], [6.573, 4.87, 8.724], [2.074, 9.091, 7.809], [0.446, 2.44, 13.122], [3.402, 2.814, 11.432], [8.526, 0.892, 13.59], [5.678, 4.873, 13.148], [9.136, 0.018, 12.34], [6.244, 4.941, 7.117], [4.938, 7.596, 7.159], [1.471, 7.997, 8.805], [6.199, 8.6, 7.431], [1.042, 6.544, 6.28], [1.518, 5.007, 5.997], [0.704, 3.779, 6.716], [9.814, 9.345, 20.373], [9.467, 2.776, 18.363], [6.329, 6.585, 22.686], [9.829, 4.062, 22.496], [6.232, 3.784, 20.333], [8.079, 5.47, 22.978], [8.075, 9.349, 24.432], [8.121, 0.023, 20.905], [6.329, 4.061, 22.494], [7.924, 5.219, 20.805], [2.829, 6.584, 22.688], [6.35, 0.137, 18.843], [4.578, 5.471, 22.978], [1.077, 0.222, 22.964], [8.082, 6.91, 24.498], [9.712, 8.001, 18.733], [9.828, 1.342, 22.678], [3.328, 9.916, 18.536], [3.043, 7.498, 19.258], [2.481, 1.122, 14.308], [8.18, 0.052, 16.788], [4.576, 9.35, 24.436], [4.579, 6.909, 24.501], [1.12, 0.004, 20.805], [6.326, 9.313, 22.482], [4.577, 4.096, 24.447], [9.829, 6.587, 22.676], [4.577, 1.654, 24.493], [9.829, 9.316, 22.48], [6.33, 8.06, 24.069], [4.636, 6.27, 19.072], [4.541, 10.244, 20.784], [2.829, 9.311, 22.482], [9.961, 9.441, 17.063], [9.53, 3.842, 20.213], [6.679, 5.248, 15.726], [4.601, 2.594, 20.579], [1.078, 5.47, 22.977], [9.829, 8.058, 24.063], [1.079, 4.096, 24.449], [1.078, 1.654, 24.495], [6.005, 2.649, 18.49], [2.829, 8.059, 24.069], [2.828, 1.337, 22.677], [6.329, 5.117, 18.57], [4.492, 1.188, 18.859], [9.829, 2.803, 24.076], [6.328, 2.803, 24.074], [0.782, 0.578, 16.758], [3.108, 8.473, 17.176], [8.077, 4.096, 24.45], [3.52, 9.633, 15.67], [2.827, 4.06, 22.493], [8.156, 8.068, 20.628], [1.555, 3.324, 17.261], [4.577, 0.221, 22.962], [1.074, 6.909, 24.498], [6.328, 1.337, 22.68], [7.828, 1.515, 18.179], [2.702, 3.593, 20.432], [8.078, 1.654, 24.497], [2.638, 9.254, 20.401], [1.175, 8.325, 17.382], [7.065, 2.209, 16.298], [0.753, 2.832, 20.34], [1.077, 9.349, 24.435], [0.919, 6.67, 18.996], [8.078, 0.224, 22.963], [1.405, 5.311, 20.562], [4.64, 5.284, 20.843], [6.496, 9.39, 20.422], [2.828, 2.803, 24.072], [2.008, 5.937, 17.324], [0.315, 0.954, 14.777], [8.495, 9.054, 12.607], [1.757, 1.345, 12.019], [4.023, 4.738, 12.031], [9.724, 5.464, 18.966], [5.972, 7.629, 19.582], [8.178, 3.773, 13.495], [5.824, 3.79, 16.681], [6.451, 7.243, 15.944], [7.772, 7.488, 17.278], [8.024, 6.699, 19.172], [2.649, 1.865, 19.254], [0.973, 8.036, 20.525], [2.219, 5.532, 12.282], [10.436, 7.261, 12.556], [10.034, 9.643, 15.118], [4.73, 7.183, 17.071], [0.791, 1.836, 18.378], [7.882, 2.653, 20.259], [9.767, 0.181, 18.787], [7.119, 0.408, 15.025], [5.217, 0.919, 14.516], [2.866, 0.083, 10.95]]}, "structure_after_r2SCAN": {"cell_angstrom": [10.5, 10.5, 30.0], "elements": "O O Si O Si O O O O O Si Si O O O O O O O Si O O Si O O O O O Si O O O O Si O Si O Si O O Si O O O Si O O O Si O Si Si Si Si Si O O O O O O O O O Si Si Si Si O Si O Si Hf O O O Hf Hf O O O O O O Hf Hf O O O O O O O O O O O O O O O Hf Hf O O Hf Hf O O Hf Hf O O O Hf O O Hf Hf Hf O Hf O O O O O Hf O O Hf Hf O Hf O O O O Hf Hf O O Hf Hf O Zr O Sn Sn O O O Zr Zr O Zr O O O O O O Zr O O Zr O O", "tags": "000100110111100000111011001101010000010101100100101111111100111110000000112212212121222121111221222222112111122221221122112121122211211112121112111111111111111111111111", "positions_angstrom": [[3.497, 2.172, 6.597], [4.709, 10.22, 8.924], [0.591, 2.062, 8.959], [7.534, 2.623, 9.695], [2.102, 1.363, 6.607], [1.678, 7.81, 5.499], [0.804, 2.159, 10.501], [9.746, 2.898, 15.155], [9.574, 1.588, 8.615], [8.617, 0.53, 10.845], [6.896, 4.042, 10.048], [9.666, 3.605, 13.7], [5.513, 3.622, 10.839], [1.025, 2.388, 5.941], [9.637, 4.157, 6.69], [4.038, 8.484, 6.151], [7.383, 0.137, 8.566], [5.687, 0.768, 6.757], [4.448, 6.062, 10.734], [7.191, 5.089, 12.786], [0.075, 5.842, 10.494], [10.448, 8.305, 9.232], [4.677, 2.294, 10.464], [7.578, 4.911, 11.189], [1.365, 6.654, 7.879], [8.922, 6.267, 8.31], [8.467, 7.396, 10.662], [2.339, 7.74, 10.144], [2.509, 8.99, 6.257], [0.2, 0.047, 12.541], [2.26, 10.498, 5.732], [7.752, 6.604, 13.1], [4.19, 7.248, 8.527], [8.236, 1.189, 9.434], [9.948, 6.637, 5.964], [6.011, 10.142, 7.898], [7.526, 5.428, 6.27], [3.933, 7.424, 10.11], [5.747, 3.474, 6.671], [3.628, 4.786, 15.923], [4.978, 2.168, 7.211], [6.335, 9.45, 14.778], [10.323, 4.99, 13.202], [4.911, 2.234, 8.854], [9.001, 5.64, 6.818], [5.24, 0.914, 11.095], [5.216, 6.1, 6.632], [1.629, 1.094, 8.155], [0.558, 5.908, 12.088], [0.963, 3.523, 8.318], [4.314, 10.176, 10.51], [9.615, 6.912, 9.64], [2.383, 5.047, 16.936], [3.566, 1.025, 15.089], [8.768, 7.589, 12.254], [4.656, 8.649, 10.919], [3.127, 4.95, 18.439], [3.774, 1.833, 16.501], [6.573, 4.87, 8.724], [2.074, 9.091, 7.809], [0.131, 2.516, 12.932], [3.353, 2.84, 11.388], [8.425, 1.009, 13.468], [5.574, 4.932, 13.137], [9.068, 0.044, 12.305], [6.244, 4.941, 7.117], [4.938, 7.596, 7.159], [1.471, 7.997, 8.805], [6.199, 8.6, 7.431], [1.042, 6.544, 6.28], [1.518, 5.007, 5.997], [0.704, 3.779, 6.716], [9.448, 9.871, 20.152], [9.055, 3.317, 18.061], [5.961, 7.079, 22.428], [9.461, 4.556, 22.238], [5.853, 4.243, 20.084], [7.711, 5.963, 22.72], [7.707, 9.843, 24.174], [7.74, 0.521, 20.649], [5.961, 4.554, 22.236], [7.558, 5.696, 20.557], [2.461, 7.078, 22.429], [6.001, 0.605, 18.562], [4.21, 5.964, 22.72], [0.709, 0.716, 22.706], [7.714, 7.404, 24.24], [9.346, 8.465, 18.584], [9.46, 1.835, 22.42], [3.043, 10.333, 18.276], [2.709, 7.962, 19.1], [2.238, 1.39, 14.057], [7.89, 0.538, 16.505], [4.208, 9.844, 24.177], [4.211, 7.403, 24.243], [0.758, 0.497, 20.558], [5.958, 9.807, 22.224], [4.209, 4.59, 24.189], [9.461, 7.081, 22.418], [4.208, 2.148, 24.234], [9.461, 9.81, 22.222], [5.961, 8.553, 23.81], [4.295, 6.748, 18.852], [4.175, 10.756, 20.524], [2.461, 9.804, 22.223], [9.553, 9.813, 16.946], [9.157, 4.324, 19.946], [6.444, 5.763, 15.572], [4.202, 3.058, 20.296], [0.709, 5.964, 22.718], [9.461, 8.551, 23.805], [0.711, 4.59, 24.19], [0.71, 2.147, 24.236], [5.633, 3.123, 18.228], [2.461, 8.553, 23.811], [2.46, 1.83, 22.418], [5.982, 5.591, 18.349], [4.114, 1.638, 18.581], [9.46, 3.297, 23.818], [5.96, 3.296, 23.816], [0.495, 0.917, 16.596], [2.746, 8.846, 16.965], [7.709, 4.59, 24.192], [3.227, 9.961, 15.429], [2.459, 4.554, 22.235], [7.782, 8.568, 20.426], [1.193, 3.977, 16.929], [4.209, 0.714, 22.704], [0.706, 7.402, 24.24], [5.96, 1.831, 22.422], [7.477, 1.978, 17.932], [2.327, 4.056, 20.155], [7.71, 2.148, 24.238], [2.274, 9.756, 20.148], [0.828, 8.825, 17.351], [6.699, 2.66, 16.034], [0.38, 3.315, 19.979], [0.709, 9.842, 24.176], [0.578, 7.176, 18.822], [7.71, 0.717, 22.705], [1.053, 5.783, 20.345], [4.288, 5.743, 20.595], [6.122, 9.884, 20.171], [2.46, 3.296, 23.814], [1.811, 6.576, 17.037], [0.059, 1.078, 14.612], [8.415, 9.103, 12.589], [1.692, 1.394, 12.016], [3.932, 4.75, 12.026], [9.384, 5.966, 18.743], [5.618, 8.107, 19.371], [8.048, 3.892, 13.474], [5.541, 4.288, 16.446], [6.152, 7.745, 15.76], [7.448, 8.086, 17.105], [7.663, 7.192, 18.988], [2.265, 2.37, 18.861], [0.612, 8.526, 20.326], [2.154, 5.587, 12.288], [10.371, 7.346, 12.514], [9.815, 9.774, 15.02], [4.442, 7.653, 16.878], [0.408, 2.439, 17.949], [7.515, 3.129, 19.996], [9.348, 0.701, 18.559], [6.833, 0.86, 14.782], [4.912, 1.288, 14.231], [2.826, 0.121, 10.941]]}, "run_times": ["melt and quench of 2 cells with the learned potential PET-MAD, 64 runs (168 atoms): 4,384 to 7,392 s each on 4 vCPUs (AMD EPYC).", "r²SCAN relaxation, 128 runs (168 atoms): 112 to 1,447 s each on 16 vCPUs (AMD EPYC, Intel Xeon).", "HSE06 single point, 4 runs (168 atoms): 461 to 690 s each on 16 vCPUs (AMD EPYC, Intel Xeon)."]}